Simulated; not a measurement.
{"formula": "RuPt3", "space_group": "P4/mmm", "property": "electric field gradients and quadrupole couplings", "method": {"name": "r²SCAN", "program": "dft", "known_error": "In our tests on 74 crystals, 83 quadrupole couplings of various elements lay typically 10% from the measured ones, and within 25% four times in five, though small ones can be far off."}, "notes": ["Spin–orbit coupling is left out, which can move the gradients at and beside Pt. In our tests it moved some heavy elements' by next to nothing, and Bi's in Bi₂Se₃ by over half."], "caution": "Some of these results are doubtful; see the notes after them.", "values": {"sites": null}, "structure": {"cell": {"a": 2.749, "c": 7.849}, "sites": [["Ru", "1a", 0, 0, 0], ["Pt", "1b", 0, 0, 0.5], ["Pt", "2h", 0.5, 0.5, 0.2374]], "relaxed_in": "r²SCAN", "starting_structure": "a calculated one from the Alexandria database"}, "ground_state": {"method": "r²SCAN", "program": "dft", "energy_above_hull_meV_per_atom": 3, "magnetic_order": "none"}, "notes_on_the_results": {"notes": ["The gradients are for atoms at rest. Vzz is the tensor's principal value of largest size, in 10²¹ V/m², and η its asymmetry. A site's number counts its element's sites in the structure's order. None is given as a value, since a gradient at Pt didn't settle.", "At Pt1, Vzz = +2.63 along c and η = 0.", "The gradient at Pt2 didn't settle, since its Vzz of about +0.10 changes by 0.07 on a coarser mesh of k-points.", "By Löwdin's projections, Pt1's d orbitals hold 8.98 electrons, and dxy + dx²−y² − (dxz + dyz)/2 − dz² is −0.04, with z along the axis of Vzz. These counts move charge from anions to cations, so they compare only between sites with like neighbours, and to about 0.03 electron. A positive imbalance makes Vzz more positive, but uneven p orbitals, which aren't counted, often outweigh it.", "Vzz at other sites: Ru −1.74.", "At another element's site that isn't called unsure, a coarser mesh of k-points may change the gradient by up to a quarter, or by 0.04 × 10²¹ V/m² where it is small."]}, "run_times": {"this_property": ["r²SCAN single point with electric field gradients (4 atoms, 16,820 k-points, 800 eV cutoff): 35 s on 16 vCPUs (AMD EPYC).", "r²SCAN single point with electric field gradients (4 atoms, 6,300 k-points, 800 eV cutoff): 55 s on 4 vCPUs (AMD EPYC).", "r²SCAN single point (4 atoms, 3,468 k-points): 24 s on 4 vCPUs (AMD EPYC).", "Together these used 15 vCPU-minutes."]}}